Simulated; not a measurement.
{"formula": "YVO4", "space_group": "I4_1/amd", "property": "the electronic and static permittivities, Born charges and optical vibrations at Γ", "method": {"name": "the dielectric response, starting from the crystal as relaxed in HSEsol", "program": "our DFT code", "run_in": "HSEsol", "as_run": ["Our DFT code calculated the response to a field and the vibrations at Γ by perturbation theory in HSEsol, for the relaxed crystal. The force constants come from a coarser k-mesh than usual, and are corrected by the change that r²SCAN shows between the two."], "by_quantity": ["birefringence: HSEsol, of the electrons alone, at long wavelengths; in size", "refractive index: HSEsol, of the electrons alone, at long wavelengths"], "in_general": "Perturbation theory gives the electronic permittivity and, except in most magnets, the Born charges. Where it can't take the ground state's functional, another stands in. Harmonic vibrations give the ions' part. Against measurements, r²SCAN's electronic permittivity was typically 5% off (HSE06's 2%), at worst 31% high or 66% low, and the top frequency 3%. Across 120 crystals, r²SCAN's static permittivity was typically 4% off below 20, and 21% above. Our DFT code gives the electrons' response and force constants. A repeat uses VASP. Our own scripts take slopes where runs give only forces or Berry phases, impose symmetry and sum rules, find the modes, and apply Gonze and Lee's formulas."}, "notes": ["Our DFT code calculated the response to a field and the vibrations at Γ by perturbation theory in HSEsol, for the relaxed crystal. The force constants come from a coarser k-mesh than usual, and are corrected by the change that r²SCAN shows between the two."], "structure": {"origin_choice": 2, "cell": {"a": 7.066, "c": 6.214}, "sites": [["Y", "4a", 0, 0.75, 0.125], ["V", "4b", 0, 0.25, 0.375], ["O", "16h", 0, 0.0665, 0.2014]], "relaxed_in": "HSEsol", "starting_structure": "a measured one from the Crystallography Open Database"}, "values": {"electronic_permittivity": 3.8, "static_permittivity": 10.8, "refractive_index": 1.949, "birefringence": 0.176, "lowest_optical_vibration_at_Γ_in_cm⁻¹": 97, "highest_vibration_at_Γ_without_the_longitudinal_shift_in_cm⁻¹": 954, "highest_vibration_at_Γ_with_the_longitudinal_shift_in_cm⁻¹": 1007}, "notes_on_the_results": {"notes": ["Electronic permittivity ε∞, with the ions held: 3.56 in the plane of a and b and 4.26 along c, with a mean of 3.80. Well below the gap and above the vibrations, the mean gives a refractive index of 1.949, and the birefringence is 0.176, with the higher index for a field along c.", "Born charges in e, as means over directions: Y +4.32, V +4.00 (principal values +3.54, +3.54 and +4.93), O −2.08 (principal values −3.95, −1.48 and −0.82).", "Static permittivity, with the ions free and the cell held: 8.99 in the plane of a and b and 14.5 along c, with a mean of 10.8. Of the 7.02 that the ions add to the mean, 2.86 comes from the vibration at 241 cm⁻¹ (kinetic energy 52% Y and 43% O), 1.79 from that at 201 cm⁻¹ (40% O, 37% Y and 23% V) and 0.95 from that at 818 cm⁻¹ (67% O and 33% V). The polar vibrations' mean frequency, weighted by what each adds and taken over inverse squares, is 255 cm⁻¹.", "Optical vibrations at Γ, without the longitudinal shift, run from 97 to 954 cm⁻¹, and number 33. The lowest one's kinetic energy is 100% O, and the highest one's 100% O. With the field that a long polar wave brings, the highest frequency in any direction is 1007 cm⁻¹, and that vibration's kinetic energy is 66% O and 34% V."]}, "run_times": {"this_calculation": ["Our DFT code, HSEsol DFPT Γ-point phonons with their ground state (12 atoms, 45 k-points): 5.2 min on 16 vCPUs (AMD EPYC).", "Our DFT code, r²SCAN DFPT Γ-point phonons with their ground state, 2 runs (12 atoms): 55 s (4×4×4 k-mesh) and 59 s (45 k-points) on 16 vCPUs.", "Our DFT code, HSEsol single point (12 atoms, 3×3×3 k-mesh): 9 s on 16 vCPUs (AMD EPYC).", "Our DFT code, HSEsol DFPT permittivity and Born charges with their ground state (12 atoms, 3×3×3 k-mesh): 63 s on 16 vCPUs (Intel Xeon).", "Together these used 2.2 vCPU-hours."]}}